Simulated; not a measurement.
{"formula": "Na4MgU3N8", "space_group": "R-3m", "property": "electric field gradients and quadrupole couplings", "method": {"name": "r²SCAN", "program": "dft", "known_error": "In our tests on 74 crystals, 83 quadrupole couplings of various elements lay typically 10% from the measured ones, and within 25% four times in five, though small ones can be far off."}, "notes": ["The gradients are for atoms at rest. Vzz is the tensor's principal value of largest size. A coupling is the size of eQVzz/h, for the isotope's tabulated quadrupole moment Q (Stone, IAEA, INDC(NDS)-0833, 2021). A site's number counts its element's sites in the structure's order. The gradients are calculated with harder PAW data than usual, which can change the gradients at elements other than U by about a tenth.", "Spin–orbit coupling is left out, which can move the gradients at and beside U. In our tests it moved some heavy elements' by next to nothing, and Bi's in Bi₂Se₃ by over half.", "The remaining notes are on the crystal's structure and ground state.", "In our tests against measurement, r²SCAN bound U₂N₃ too strongly, by 0.12 to 0.15 eV per atom, though it had UN's formation energy right.", "The gap in r²SCAN is typically 20 to 30% too narrow, by our tests.", "With spin–orbit coupling a gap in r²SCAN is usually too narrow, so it needn't be nearer the real one than the gap without."], "structure": {"cell": {"a": 6.846, "c": 16.706}, "sites": [["Na", "3a", 0, 0, 0], ["Na", "9e", 0.5, 0, 0], ["Mg", "3b", 0, 0, 0.5], ["U", "9d", 0.5, 0, 0.5], ["N", "6c", 0, 0, 0.2303], ["N", "18h", 0.1546, 0.8454, 0.1054]], "relaxed_in": "r²SCAN", "starting_structure": "a calculated one from the Alexandria database"}, "values": {"sites": {"Na1": {"Vzz_1e21_V_per_m2": -1.03, "asymmetry": 0.0, "isotope": "23Na", "quadrupole_coupling_size_MHz": 2.59, "highest_NQR_line_MHz": 1.29}, "Na2": {"Vzz_1e21_V_per_m2": -0.73, "asymmetry": 0.23, "isotope": "23Na", "quadrupole_coupling_size_MHz": 1.83, "highest_NQR_line_MHz": 0.921}, "Mg": {"Vzz_1e21_V_per_m2": 1.17, "asymmetry": 0.0, "isotope": "25Mg", "quadrupole_coupling_size_MHz": 5.61, "highest_NQR_line_MHz": 1.68}, "U": {"Vzz_1e21_V_per_m2": 74.8, "asymmetry": 0.68, "Vzz_axis": "at 64° to its shortest bond (to N)"}, "N1": {"Vzz_1e21_V_per_m2": 1.34, "asymmetry": 0.0, "isotope": "14N", "quadrupole_coupling_size_MHz": 0.663, "highest_NQR_line_MHz": 0.497}, "N2": {"Vzz_1e21_V_per_m2": 1.36, "asymmetry": 0.64, "isotope": "14N", "quadrupole_coupling_size_MHz": 0.671, "highest_NQR_line_MHz": 0.61}}}, "ground_state": {"method": "r²SCAN", "program": "dft", "energy_above_hull_meV_per_atom": 0, "magnetic_order": "none"}, "run_times": {"this_property": ["r²SCAN single point with electric field gradients (16 atoms, 6×6×6 k-mesh, 800 eV cutoff): 2.0 min on 4 vCPUs (Intel Xeon)."]}}